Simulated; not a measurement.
{"formula": "InSn4", "space_group": "Immm", "property": "Mössbauer parameters", "of": {"nucleus": "119Sn"}, "method": {"name": "r²SCAN", "program": "dft", "known_error": "In our tests its isomer shifts missed 27 measured ones by 0.12 mm/s on average, and its splittings were typically a quarter off, and too large for tin(II)."}, "notes": ["The parameters are for atoms at rest. Velocities are for the γ ray of 23.87 keV. The splitting has the sign of eQVzz, for the excited level's tabulated quadrupole moment Q of −132 mb (Stone, IAEA, INDC(NDS)-0833, 2021). A site's number counts its element's sites in the structure's order.", "The isomer shift is against CaSnO₃ or SnO₂, from the density at the nucleus by a straight line that is fitted to the measured shifts of 27 sites. How well it ranks similar crystals hasn't been tested.", "Spin–orbit coupling is left out, which can move the gradients at and beside In and Sn. In our tests it moved some heavy elements' by next to nothing, and Bi's in Bi₂Se₃ by over half.", "Where the asymmetry is near 1, the signs and Vzz's axis say little.", "The remaining notes are on the crystal's structure and ground state.", "r²SCAN puts grey tin, the reference for Sn, about 0.1 eV per atom too far below white tin, the metal (against the real difference in Mehl et al., arXiv:2010.07168). So a metal's formation energy can be about 0.1 eV too high for each Sn atom, as our fit to measured intermetallics also finds, with a wide scatter. That changes its energy above the hull only where elemental Sn is a competing phase."], "values": {"sites": {"Sn1": {"isomer_shift_mm_per_s": 2.93, "quadrupole_splitting_mm_per_s": -0.35, "Vzz_1e21_V_per_m2": 4.01, "asymmetry": 0.64, "Vzz_axis": "along b"}, "Sn2": {"isomer_shift_mm_per_s": 2.94, "quadrupole_splitting_mm_per_s": 0.18, "Vzz_1e21_V_per_m2": -1.94, "asymmetry": 0.92, "Vzz_axis": "along a (towards a neighbouring Sn)"}}, "mean_isomer_shift_mm_per_s": 2.94}, "structure": {"cell": {"a": 3.26, "b": 5.099, "c": 16.404}, "sites": [["In", "2a", 0, 0, 0], ["Sn", "4i", 0, 0, 0.1971], ["Sn", "4i", 0, 0, 0.3952]], "relaxed_in": "r²SCAN", "starting_structure": "a calculated one from the Alexandria database"}, "ground_state": {"method": "r²SCAN", "program": "dft", "energy_above_hull_meV_per_atom": 193, "magnetic_order": "none"}, "notes_on_the_results": {"notes": ["At Sn1, a coarser mesh of k-points changes the quadrupole splitting by 0.02 mm/s.", "At Sn2, a coarser mesh of k-points changes the quadrupole splitting by 0.02 mm/s.", "By Löwdin's projections, Sn1's valence shell holds 1.68 s and 2.26 p electrons, of which the p orbital along the axis of Vzz holds 0.73 electrons, and the two across it 0.77 each on average; Sn2's valence shell holds 1.67 s and 2.25 p electrons, of which the p orbital along the axis of Vzz holds 0.76 electrons, and the two across it 0.75 each on average. These counts move charge from anions to cations, so they compare only between sites with like neighbours, and to about 0.03 electron. In our tests an imbalance of under 0.2 electron followed the gradient poorly. In a few test crystals an s electron was worth about +3.6 mm/s of shift, and a p electron −0.4.", "The remaining notes are on the crystal's structure and ground state.", "Another structure of this formula, one from the Materials Project in space group Cmmm, lies 87 meV per atom below the crystal."]}, "run_times": {"this_property": ["r²SCAN single point with electric field gradients (5 atoms, 3,125 k-points): 14 s on 16 vCPUs (AMD EPYC).", "r²SCAN single point with electric field gradients (5 atoms, 1,620 k-points): 25 s on 4 vCPUs (AMD EPYC).", "r²SCAN single point (5 atoms, 768 k-points): 23 s on 4 vCPUs (AMD EPYC).", "Together these used 6.9 vCPU-minutes."]}}